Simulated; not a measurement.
{"formula": "Dy", "space_group": "R-3m", "property": "phonon-limited electrical resistivity", "method": {"name": "An attempt at harmonic phonons and their coupling to each spin's electrons by linear response in PBEsol, without spin–orbit coupling", "program": "our DFT code", "known_error": "It leaves out magnons and disorder of the spins, and in our tests it gave 0.24 to 0.79 times the measured resistivities of seven magnets that are ordered at 300 K, and Fe's current a polarisation of 21%, against 77% measured in a film (arXiv:2412.20531), but no crystal in those tests has 4f moments."}, "notes": ["It's in PBEsol since we don't run r²SCAN's linear response on magnets.", "The remaining notes are on the crystal's structure and ground state.", "Dy is calculated as trivalent, with its 4f electrons held in the core, so their moment and levels are left out. Its PAW file is pslibrary's, regenerated with an added f projector that was set by agreement with VASP.", "r²SCAN can give a metal moments that are too large, or that the real one lacks, and can choose the wrong order."], "values": {"resistivity_300K_microohm_cm": null}, "structure": {"cell": {"a": 3.588, "c": 25.791}, "sites": [["Dy", "3a", 0, 0, 0], ["Dy", "6c", 0, 0, 0.2224]], "relaxed_in": "r²SCAN", "starting_structure": "a calculated one from the Materials Project"}, "ground_state": {"method": "r²SCAN", "program": "our DFT code", "energy_above_hull_meV_per_atom": 0, "magnetic_order_without_4f_moments": "antiferromagnetic"}, "notes_on_the_results": {"notes": ["No value is given. PBEsol loses its moments, so the response would be of another state than the ground state's. Either state may be the real one."]}, "run_times": {"this_property": ["Our DFT code, PBEsol single point (3 atoms, 100 k-points, spin-polarised): 2 s on 4 vCPUs (AMD EPYC).", "Our DFT code, PBEsol relaxation (3 atoms, 512 k-points, 7 steps): 7 s on 4 vCPUs (AMD EPYC).", "Our DFT code, PBEsol relaxation, 2 runs (3 atoms, 2,700 k-points): 13 s (4 steps) and 36 s (spin-polarised, 2 steps) on 16 vCPUs (Intel Xeon).", "Together these used 14 vCPU-minutes."]}}